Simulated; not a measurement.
{"formula": "K3PrDy2O6", "space_group": "C2/m", "property": "band gap", "method": {"name": "HSE06, without phonons or spin–orbit coupling", "program": "our DFT code", "known_error": "In our tests on crystals other than halides to which it gave 4 to 6 eV, HSE06 missed 14 measured band gaps by 0.4 eV on average, nearly always too narrow, and 28 edges of absorption by as much, either way."}, "notes": ["Real 4f levels can lie within the gap, and absorb light below it.", "Coordinates of k are in the reciprocal axes of the conventional cell.", "The remaining notes are on the crystal's structure and ground state.", "Pr and Dy are calculated as trivalent, with their 4f electrons held in the core, so those moments and levels are left out. Their PAW files are pslibrary's, regenerated with an added f projector that was set by agreement with VASP.", "Pr's filled 4f level can really lie above the anions' bands, and narrow the gap greatly. Pr₂O₃'s measured optical gap is 3.9 eV (quoted by Boust et al., arXiv:2110.00400), while in our test HSE06 gave 5.3 with Pr's 4f shell frozen."], "structure": {"cell": {"a": 6.102, "b": 10.57, "c": 6.541, "beta": 108.11}, "sites": [["K", "2a", 0, 0, 0], ["K", "4g", 0, 0.3315, 0], ["Pr", "2d", 0, 0.5, 0.5], ["Dy", "4h", 0, 0.1666, 0.5], ["O", "4i", 0.2158, 0, 0.6891], ["O", "8j", 0.2364, 0.3265, 0.6886]], "relaxed_in": "r²SCAN", "starting_structure": "a calculated one from the Alexandria database"}, "values": {"band_gap_eV": 5.31, "gap_type": "indirect", "valence_top_at": "Γ", "conduction_bottom_at": "zone-boundary point k = (0, 1, 0)", "least_direct_gap_eV": 5.4, "least_direct_gap_at": "zone-boundary point k = (0.5, 0.5, −0.5)"}, "ground_state": {"method": "r²SCAN", "program": "our DFT code", "energy_above_hull_meV_per_atom": 9, "band_gap_eV": 4.27, "magnetic_order_without_4f_moments": "none"}, "run_times": {"this_property": ["Our DFT code, HSE06 single point with band energies (12 atoms, 3×3×3 k-mesh, bands at 7 k-points): 88 s on 16 vCPUs (Intel Xeon)."]}}